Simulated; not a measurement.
{"material": "amorphous Sb₃₆Ge₃₁Se₃₃", "nominal_atomic_percent": {"Ge": 31.0, "Sb": 36.0, "Se": 33.0}, "how_its_cells_were_made": "A learned potential (a NEP) cooled 6 melts of about 100 atoms (starting temperature 1200 K) at 0.7 K/ps, under 0.3 GPa, and another, PET-MAD, annealed them. VASP, in r²SCAN+rVV10 without spin, then relaxed each glass's atoms and volume at 0 K. The melts were cooled under a load, which was chosen to bring six trial glasses near their measured densities. So fast a quench leaves more disorder than a real glass has, and the composition may really crystallise or unmix.", "cell": "Number 2 of 6. One cell's values scatter about the glass's.", "atoms_in_the_cell": {"Ge": 31, "Sb": 36, "Se": 33}, "structure": {"method": "A learned potential's quench, last relaxed in r²SCAN+rVV10 by our DFT code.", "cubic_cell_side_angstrom": 14.234, "positions_angstrom": {"Ge": [[6.41, 0.68, 4.44], [4.02, 12.62, 2.65], [3.86, 7.61, 12.98], [1.08, 10.06, 2.72], [0.55, 12.47, 6.75], [0.12, 10.19, 5.92], [9.83, 10.73, 10.41], [6.07, 11.77, 1.53], [10.62, 5.53, 5.13], [12.84, 2.64, 0.64], [3.76, 11.4, 4.81], [9.4, 9.22, 6.32], [10.17, 5.44, 13.54], [1.22, 5.39, 12.09], [10.19, 7.5, 9.97], [1.89, 12.04, 1.54], [5.21, 2.64, 7.73], [2.2, 9.52, 4.83], [13.54, 4.12, 9.73], [6.8, 6.31, 0.22], [8.76, 3.57, 7.76], [3.07, 2.37, 9.01], [11.05, 4.16, 8.74], [4.4, 3.68, 12.37], [13.37, 1.51, 7.58], [5.39, 8.76, 9.35], [10.67, 11.29, 0.88], [6.08, 11.2, 5.61], [6.47, 0.65, 6.86], [4.48, 5.52, 14.11], [8.86, 14.1, 9.47]], "Sb": [[6.42, 1.94, 11.58], [12.03, 2.52, 3.18], [1.53, 2.4, 6.81], [2.86, 2.25, 14.06], [0.18, 4.8, 0.5], [3.04, 7.06, 4.26], [0.1, 0.59, 13.91], [7.52, 12.51, 3.81], [0.9, 5.18, 7.4], [9.72, 0.89, 2.56], [1.6, 3.53, 2.63], [5.37, 2.04, 1.32], [3.9, 11.97, 8.93], [12.67, 0.46, 10.06], [7.67, 2.81, 3.33], [0.72, 9.84, 9.6], [0.49, 5.68, 4.36], [7.45, 8.38, 12.83], [6.59, 12.41, 7.92], [12.89, 9.84, 3.72], [3.71, 6.02, 6.97], [4.35, 0.4, 10.24], [7.97, 8.92, 2.95], [9.19, 1.36, 14.0], [3.49, 13.92, 12.83], [6.26, 14.02, 13.54], [3.94, 0.89, 3.51], [2.06, 11.47, 13.18], [9.75, 11.94, 5.47], [11.54, 12.32, 3.26], [13.31, 6.96, 2.07], [13.47, 12.34, 12.51], [10.42, 13.11, 13.11], [5.07, 9.89, 13.73], [4.22, 4.66, 2.36], [3.26, 4.76, 10.16]], "Se": [[10.14, 7.87, 4.3], [8.44, 9.08, 9.35], [8.84, 1.15, 7.14], [10.36, 1.59, 10.4], [11.47, 9.15, 11.19], [1.36, 8.11, 1.36], [10.94, 4.8, 2.73], [5.54, 7.06, 11.23], [6.71, 4.07, 8.95], [12.89, 10.61, 0.14], [10.64, 12.33, 8.85], [2.93, 9.28, 8.29], [0.38, 13.83, 2.08], [5.35, 10.72, 10.85], [5.15, 9.45, 2.17], [7.38, 6.43, 2.54], [11.05, 6.56, 7.96], [11.96, 3.21, 6.59], [6.88, 8.95, 5.75], [13.15, 13.96, 5.93], [0.55, 12.47, 9.14], [13.2, 5.87, 11.33], [0.09, 2.19, 11.14], [9.21, 5.75, 11.2], [8.0, 4.3, 13.93], [4.6, 3.87, 5.75], [13.37, 9.04, 7.73], [2.87, 13.15, 6.29], [11.16, 3.01, 13.21], [1.72, 7.79, 12.06], [8.31, 4.54, 5.56], [9.56, 9.13, 0.66], [8.4, 11.93, 11.97]]}}, "density": {"method": "The volume that VASP's r²SCAN+rVV10 gave after the learned potential's quench.", "known_error": "It was about 4% under the measured density in 32 chalcogenide glasses and films.", "g_per_cm3": 5.32}, "thermal_conductivity": {"method": "Calculated by the harmonic theory of Allen and Feldman, in r²SCAN+rVV10 without spin, by our plane-wave PAW DFT code. That relaxed the cell's atoms again at its volume, to 0.003 eV/Å, and found its force constants by perturbation theory, at 300 eV and Γ. They were interpolated to 4×4×4 wavevectors. The long-ranged forces of the Born charges are left out in this cell, where the filled and empty levels at that k-point, which may be a defect's, lie within 0.5 eV, and the levels there are smeared by 0.05 eV. A mode's diffusivity sums its couplings to the others by the heat flux, and we gave that sum's delta function a Gaussian's standard deviation of 0.37 meV, which is four spacings of the lower half of the modes. The modes have Bose–Einstein statistics, and the structure is frozen at every temperature. Anharmonicity, the long free paths of sound waves, any electrons' heat and a film's interfaces are left out.", "known_error": "It usually reads low, and it failed its check on changes. For about 35 chalcogenide glasses and films at room temperature, it gave a median of about 0.75 of the measured value, and 0.6 to 1.15 for eight in ten. Most bulk selenides read about 0.7, as did Ge₂Sb₂Te₅, the best-measured film, while one laboratory's films and two Te-rich glasses mostly read high. It followed the changes among bulk Ge–Ga–Se glasses, but among like tellurides it did worse than assuming none. Other temperatures are unchecked, and many such glasses soften or crystallise below 600 K.", "at_300_k_w_per_m_k": 0.177, "along_x_y_and_z_at_300_k_w_per_m_k": [0.175, 0.184, 0.173], "by_temperature_w_per_m_k": {"100 K": 0.163, "150 K": 0.171, "200 K": 0.175, "250 K": 0.176, "300 K": 0.177, "400 K": 0.178, "500 K": 0.179, "600 K": 0.179}}, "run_times": ["r²SCAN+rVV10 relaxation, perturbation theory and Allen–Feldman sums in our DFT code (100 atoms): 1,015 s on 16 vCPUs (AMD EPYC)."]}